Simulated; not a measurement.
{"formula": "Sr2PdPt3In4", "space_group": "P-4m2", "property": "plasma frequency and Fermi velocity", "method": {"name": "r²SCAN", "program": "The DFT code and BoltzTraP2 26.3.1", "known_error": "In our tests on 28 metals, its plasma frequencies missed the measured ones by 13% in the median and were mostly too high, most of all in the magnets Fe and FeSn, at 1.7 and 2.6 times the measured."}, "notes": ["BoltzTraP2 interpolated the bands from 228 irreducible k-points. The sums over the Fermi surface are at 300 K, without spin–orbit coupling. The plasma frequency is Drude's, unscreened. All electrons are taken to have one mean free path λ, which isn't calculated. Correlations that make electrons heavier are left out."], "values": {"plasma_frequency_eV": 4.52, "rms_fermi_velocity_1e5_m_per_s": 6.28, "resistivity_times_mean_free_path_1e-16_ohm_m2": 15.8, "lowest_plasma_frequency_eV": 3.35, "highest_plasma_frequency_eV": 5.01, "resistivity_times_mean_free_path_along_best_axis_1e-16_ohm_m2": 12.6, "resistivity_times_mean_free_path_along_worst_axis_1e-16_ohm_m2": 31.9}, "structure": {"cell": {"a": 4.711, "c": 10.559}, "sites": [["Sr", "2g", 0, 0.5, 0.2378], ["Pd", "1a", 0, 0, 0], ["Pt", "1b", 0.5, 0.5, 0], ["Pt", "2g", 0, 0.5, 0.6296], ["In", "1c", 0.5, 0.5, 0.5], ["In", "1d", 0, 0, 0.5], ["In", "2g", 0, 0.5, 0.8799]], "relaxed_in": "r²SCAN", "starting_structure": "a calculated one from the Alexandria database"}, "ground_state": {"method": "r²SCAN", "program": "dft", "energy_above_hull_meV_per_atom": 7, "magnetic_order": "none"}, "notes_on_the_results": {"notes": ["The plasma frequency is 5.01 eV in the ab plane and 3.35 along c, with a root mean square of 4.52. On their own k-mesh, these sums have 0.46 states per eV and atom at the Fermi level.", "The resistivity times λ is 12.6 × 10⁻¹⁶ Ω m² in the ab plane and 31.9 along c, with a harmonic mean of 15.8."]}, "run_times": {"this_property": ["r²SCAN single point with band energies (10 atoms, 196 k-points, bands at 40 k-points): 26 s on 4 vCPUs (AMD EPYC).", "r²SCAN single point with band energies, 4 runs (10 atoms, 196 k-points): from 13 s (bands at 105 k-points) to 45 s (bands at 320 k-points) on 16 vCPUs, summing to 1.9 min.", "BoltzTraP2, band interpolation and Boltzmann transport, 3 runs (10 atoms, 10 bands): from 5 s (40 irreducible k-points) to 5 s (228 irreducible k-points) on 4 vCPUs (AMD EPYC), summing to 15 s.", "Together these used 33 vCPU-minutes."]}}